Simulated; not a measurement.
{"fragment": "Mo(HF)NF2", "formula": "MoHNF3", "face": "β-Mo₂N(001)", "about": "Part of a network of reactions for the thermal atomic layer deposition of Mo2N on itself. The slab was cut from the crystal at rev-vdW-DF2's lattice (a = 4.244, c = 7.987 Å), and is 10.3 Å thick, with its lowest 67% of atoms held and Mo and N outermost. In rev-vdW-DF2 it had the lowest surface energy of 12 endings with the film's own formula, of 8 low-index faces that aren't polar, each in its smallest cell. In rev-vdW-DF2's tests of this slab with Cl, CO and an adatom, a finer k-mesh than the energies' moved an energy of adsorption by up to 0.03 eV (1.3%), a wider cell (where the site was the same) by 0.01 eV (0.4%), and more held layers by 0.01 eV (0.6%), where the percentages are of those energies' mean size. In rev-vdW-DF2 3.5% of the bulk crystal's phonon modes are imaginary, down to 125i cm⁻¹, so it may distort, though this slab didn't. By that functional's static energies this ending would take up more N wherever the film is stable, so a lone fragment here binds to a face that would probably be partly covered. Vibrations are taken on a rigid slab, so by the reduced mass the stretch of a bond to one of its N, other than H's, can be a quarter or more too low. The film is taken to be this form of the crystal, though it may grow in another, or be amorphous.", "method": "Plane-wave PAW DFT. rev-vdW-DF2 made the structures and vibrations, from starts that learned potentials proposed, and r²SCAN+rVV10, optB88-vdW and RPBE are single points on those structures. optB88-vdW is close kin to rev-vdW-DF2, so their agreement shows little, and RPBE has no dispersion, so it binds large fragments too weakly. A star marks what is adsorbed. Each fragment is alone in its cell on a clean face, where a film that grows is crowded and rough. Energies are electronic, with no zero-point energy unless they say so. The slab is Mo72N36, with its lowest 72 atoms held, in a cell of 1.08 nm² by 27.5 Å, with a dipole correction. Its k-mesh is 2×2 shifted for structures and 3×3 shifted for energies, which are extrapolated from a Gaussian smearing of 0.2 eV. Each energy had a search for lower electronic states. rev-vdW-DF2's also tested for a magnet, and the other methods have spin only where it found one. Free molecules and solids were relaxed in rev-vdW-DF2 too, in cells and meshes of their own, and each method has one cutoff for them and the slab. Atoms count as bonded within 1.22 times the sum of their covalent radii plus 0.1 Å, and hollows of different stacking aren't told apart. Wavenumbers are with the slab held still, so by the reduced mass the stretch of a bond to one of its atoms is too low, by up to about half where that atom is much the lighter.", "search": "The learned potential PET-MAD relaxed 112 starts, which were made by docking it at random sites. It then tried 96 changes to the lowest. Another learned potential relaxed 144 more starts. DFT relaxed 5 of the proposed structures.", "known_errors": ["Against 9 binding energies of H, O and small molecules on Ru, Rh and Ir, derived from measurements, the mean absolute error was 0.33 eV (29% of the mean size) in rev-vdW-DF2, 0.49 (43%) in r²SCAN+rVV10, 0.33 (29%) in optB88-vdW and 0.29 (25%) in RPBE. In rev-vdW-DF2, all of them were too strong. RPBE's error is mostly that of NH₃ and two alkanes, which it binds too weakly or not at all. In rev-vdW-DF2, 7 differences between them of over 0.2 eV (0.61 on average) were 25% off, and 100% had the right sign. So rev-vdW-DF2 missed our pass mark (0.2 eV and 25%, with differences under 50% off and 85% right in sign). Trends between faces are barely tested. No measured case had a halogen, a precursor or a large ligand, or was on Mo or a compound.", "In all 26 whole reactions that were checked against tabulated enthalpies (of metal halides, carbonyls and RuO₄), all four methods put the way from the gaseous precursor to the film too far uphill, by a mean 1.6 to 1.9 eV a molecule (47% to 57% of the mean size). Their spread doesn't show this error, and how it's shared among the steps is unknown.", "A random 75 early fragments were searched again, about three times as hard and from another seed. In rev-vdW-DF2 that found a state over 0.1 eV lower (3% of a mean formation energy) in 6 of them, by at most 0.8 eV. The larger ones among them had had about 50 to 65 starts on PET-MAD, where later ones have 112."], "first_starts_that_became_something_else_on_PET-MAD": {"MoNF2* + HF*": 35, "MoNF3* + H*": 10, "Mo(NH)F3*": 4, "MoNF* + HF* + F*": 3, "others": 5}, "formation_energy_eV": {"reaction": "Mo(solid) + 3 HF(g) + NH3(g) → Mo(HF)NF2* + 2.5 H2(g)", "rev-vdW-DF2": -2.88, "r²SCAN+rVV10": -3.26, "optB88-vdW": -3.21, "RPBE": -1.63, "range": "1.63 eV, 59% of their mean size (0.38 eV without RPBE)", "signs": "agree"}, "in_rev-vdW-DF2": {"bonded": "Mo to 4 Mo; F to 1 Mo (×2); N to 1 Mo", "bonds_to_the_slab_Å": {"Mo1–Mo(s)": [2.77, 2.8, 2.8, 3.05], "F4–Mo(s)": [2.1], "F5–Mo(s)": [2.1], "N6–Mo(s)": [2.02]}, "own_bonds_Å": {"Mo1–F2": 2.33, "F2–H3": 1.0, "Mo1–F4": 2.05, "Mo1–F5": 2.05, "Mo1–N6": 1.74}, "bader_charge_e": -1.06, "bader_charges_e": {"Mo1": 1.41, "F2": -0.71, "H3": 0.55, "F4": -0.68, "F5": -0.68, "N6": -0.94}, "work_function_eV": {"clean": 4.15, "with_it": 4.64}, "d_band_centre_of_the_bonded_atoms_when_clean_eV": -0.3, "largest_move_of_a_slab_atom_Å": 0.13, "wavenumbers_cm-1": "84 104 127 130 172 182 215 225 319 336 344 461 462 474 518 562 847 2528", "poses_and_their_eV_above_it_on_the_structures_mesh": [["Mo to 4 Mo; F to 1 Mo (×2); N to 1 Mo", 0.0], ["Mo to 4 Mo; F to 1 Mo (×2); N to 1 Mo", 0.11], ["Mo to 3 Mo; F to 1 Mo; N to 2 Mo", 0.34], ["Mo to 4 Mo; F to 1 Mo (×2); N to 2 Mo", 0.63]], "structure_Å": "Mo1 0.00 0.00 1.74; F2 1.39 1.37 3.00; H3 1.79 1.76 2.17; F4 -1.26 1.61 1.90; F5 1.59 -1.27 1.90; N6 -1.23 -1.22 1.77; Mo(s) -1.37 -1.37 -0.24; Mo(s) 1.60 1.59 -0.31; Mo(s) -1.28 1.56 -0.20; Mo(s) 1.56 -1.29 -0.20"}, "run_times": ["a search for a fragment's poses with the learned potential PET-MAD (114 atoms): 1,732 s on 16 vCPUs (Intel Xeon).", "relaxations with a learned potential, and not DFT (114 atoms): 35 s on one shared H100.", "rev-vdW-DF2 relaxation of a slab, 6 runs (108 to 114 atoms): 56 to 709 s each on 16 vCPUs (AMD EPYC, Intel Xeon).", "rev-vdW-DF2 single point on a slab, with a search for lower electronic states, 3 runs (108 to 114 atoms): 31 to 1,487 s each on 16 vCPUs (AMD EPYC, Intel Xeon).", "r²SCAN+rVV10 single point on a slab, with a search for lower electronic states, 2 runs (108 to 114 atoms): 227 to 1,047 s each on 16 vCPUs (AMD EPYC, Intel Xeon).", "optB88-vdW single point on a slab, with a search for lower electronic states, 2 runs (108 to 114 atoms): 95 to 277 s each on 16 vCPUs (Intel Xeon).", "RPBE single point on a slab, with a search for lower electronic states, 2 runs (108 to 114 atoms): 95 to 122 s each on 16 vCPUs (Intel Xeon).", "rev-vdW-DF2 force constants of an adsorbate by finite differences in the DFT code (114 atoms): 597 s on 16 vCPUs (AMD EPYC)."]}